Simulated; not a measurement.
{"formula": "NiCoTe4", "space_group": "P2/m", "property": "plasma frequency and Fermi velocity", "method": {"name": "r²SCAN+rVV10", "program": "The DFT code and BoltzTraP2 26.3.1", "known_error": "In our tests on 28 metals, its plasma frequencies missed the measured ones by 13% in the median and were mostly too high, most of all in the magnets Fe and FeSn, at 1.7 and 2.6 times the measured."}, "notes": ["BoltzTraP2 interpolated the bands from 2988 irreducible k-points. The sums over the Fermi surface are at 300 K, without spin–orbit coupling. The plasma frequency is Drude's, unscreened. All electrons are taken to have one mean free path λ, which isn't calculated. Correlations that make electrons heavier are left out."], "caution": "The crystal's structure or ground state is in some doubt; see the notes after the results.", "values": {"plasma_frequency_eV": 3.92, "rms_fermi_velocity_1e5_m_per_s": 6.18, "resistivity_times_mean_free_path_1e-16_ohm_m2": 21.3, "lowest_plasma_frequency_eV": 2.92, "highest_plasma_frequency_eV": 4.44, "resistivity_times_mean_free_path_along_best_axis_1e-16_ohm_m2": 17.2, "resistivity_times_mean_free_path_along_worst_axis_1e-16_ohm_m2": 36.6}, "structure": {"cell": {"a": 5.396, "b": 3.811, "c": 6.614, "beta": 90.61}, "sites": [["Ni", "1a", 0, 0, 0], ["Co", "1f", 0, 0.5, 0.5], ["Te", "2m", 0.243, 0, 0.3412], ["Te", "2n", 0.2353, 0.5, 0.8316]], "relaxed_in": "r²SCAN+rVV10", "starting_structure": "a calculated one from the Materials Project"}, "ground_state": {"method": "r²SCAN+rVV10", "program": "dft", "energy_above_hull_meV_per_atom": 0, "magnetic_order": "none"}, "notes_on_the_results": {"notes": ["The plasma frequency is 4.44 eV along b, 4.22 at 8° from the normal to the ab plane and 2.92 at 8° from a, with a root mean square of 3.92. On their own k-mesh, these sums have 0.35 states per eV and atom at the Fermi level.", "The resistivity times λ is 17.2 × 10⁻¹⁶ Ω m² along b, 18.0 at 10° from the normal to the ab plane and 36.6 at 10° from a, with a harmonic mean of 21.3.", "The remaining notes are on the crystal's structure and ground state.", "Only estimates put some other structures of this formula higher, so one may still be lower. They rest partly on a stored DFT result in the DFT code's r²SCAN, shifted by a fit to the scale of the DFT code's r²SCAN+rVV10, and partly on a structure that a learned potential relaxed, and DFT didn't."]}, "run_times": {"this_property": ["r²SCAN+rVV10 single point with band energies, 8 runs (6 atoms, 300 k-points): from 7 s (bands at 155 k-points) to 25 s (bands at 1,088 k-points) on 16 vCPUs (AMD EPYC), summing to 2.1 min.", "BoltzTraP2, band interpolation and Boltzmann transport, 4 runs (6 atoms, 5 bands): from 4 s (155 irreducible k-points) to 37 s (2,988 irreducible k-points) on 4 vCPUs (Intel Xeon), summing to 53 s.", "Together these used 38 vCPU-minutes."]}}